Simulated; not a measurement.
{"step": "CCHCHCHCHC* → CCHCHCHCC* + H*", "face": "Ir(111)", "about": "Part of a network of reactions for the thermal atomic layer deposition of Ir on itself. The slab was cut from the crystal at rev-vdW-DF2's lattice (a = 3.859 Å), and is 11.1 Å thick, with its lowest 67% of atoms held. In rev-vdW-DF2's tests of this slab with Cl, CO and an adatom, a finer k-mesh than the energies' moved an energy of adsorption by up to 0.02 eV (1.0%), a wider cell (where the site was the same) by 0.05 eV (2.3%), and more held layers by 0.06 eV (2.9%), where the percentages are of those energies' mean size.", "method": "Plane-wave PAW DFT in our DFT code. rev-vdW-DF2 made the structures and vibrations, from starts that learned potentials proposed, and r²SCAN+rVV10, optB88-vdW and RPBE are single points on those structures. optB88-vdW is close kin to rev-vdW-DF2, so their agreement shows little, and RPBE has no dispersion, so it binds large fragments too weakly. A star marks what is adsorbed. Each fragment is alone in its cell on a clean face, where a film that grows is crowded and rough. Energies are electronic, with no zero-point energy unless they say so. The slab is Ir96, with its lowest 64 atoms held, in a cell of 1.03 nm² by 30 Å, with a dipole correction. Its k-mesh is 2×2 shifted for structures and 3×3 shifted for energies, which are extrapolated from a Gaussian smearing of 0.2 eV. Each energy had a search for lower electronic states. rev-vdW-DF2's also tested for a magnet, and the other methods have spin only where it found one. Wavenumbers are with the slab held still, so by the reduced mass the stretch of a bond to one of its atoms is too low, by up to about half where that atom is much the lighter. Reactants and products are each at their lowest found, and apart, from runs that aren't among those timed here. Atoms count as bonded within 1.22 times the sum of their covalent radii plus 0.1 Å, and hollows of different stacking aren't told apart.", "search": "The learned potential PET-MAD began 18 scans and 40 guesses with the bonds half made, and refined the lowest, which it also tried at 24 other places. Another learned potential climbed from 32 copies of the lowest tops. DFT tried 3 of the lowest paths, and a lower one may exist. Moves between sites and conformers are taken to be faster than the step. One calculator jumped between all these structures, which is the likely cause of any warning on its trajectory's energy.", "known_errors": ["Against 15 barriers of small molecules on Ru, Rh, Ir and NiAl, derived from measurements (three are those of functionals that match molecular beams, one of them RPBE), the mean absolute error was 0.41 eV (46% of the mean size) in rev-vdW-DF2, 0.50 (55%) in r²SCAN+rVV10, 0.35 (39%) in optB88-vdW and 0.16 (18%) in RPBE. On average rev-vdW-DF2 put the 7 from the gas 0.56 eV (77%) too low, the 5 splittings on the surface 0.29 eV (31%) too low and the 3 recombinations 0.28 eV (22%) too high. In rev-vdW-DF2, 29 differences between them of over 0.2 eV (0.87 on average) were 58% off, and 86% had the right sign. So rev-vdW-DF2 missed our pass mark (0.2 eV and 25%, with differences under 50% off and 85% right in sign). RPBE met it. Trends between faces are barely tested. No measured case had a halogen, a precursor or a large ligand, or was on Mo or a silicide.", "A random 162 steps were searched again on PET-MAD alone, about three times as hard and from another seed. In rev-vdW-DF2 its top was over 0.1 eV lower (about 14% of a typical barrier) in 24, and that much higher in 11. Only 10 of the lower ones were converged saddles that lead to the products, and those were at most 0.5 eV lower.", "As a test of the program alone, VASP made r²SCAN+rVV10 single points on the same structures for 1099 steps of smaller fragments without spin. Its barriers differed from our DFT code's by a mean 0.004 eV (0.6% of their mean size), and by at most 0.03."], "outcome": "The top is a saddle that was converged on DFT's forces, with a negative curvature along its mode. DFT relaxations from its two sides gave the structures before and after it. Those could stop at 0.05 eV/Å, so either may be a shelf and no true minimum.", "top_above_the_reactants_eV": {"rev-vdW-DF2": 1.58, "r²SCAN+rVV10": 1.74, "optB88-vdW": 1.5, "RPBE": 1.29, "range": "0.45 eV, 29% of their mean size (0.24 eV without RPBE)"}, "reaction_energy_eV": {"rev-vdW-DF2": 0.47, "r²SCAN+rVV10": 0.55, "optB88-vdW": 0.34, "RPBE": 0.12, "range": "0.43 eV, 116% of their mean size (0.21 eV without RPBE)", "signs": "agree"}, "rates": {"about": "By transition-state theory, at kT/h over the highest in free energy of the top and the two sides, with no tunnelling, diffusion or count of equivalent paths. Where two fragments meet, a constant is per site, and is to be multiplied by both coverages. The adsorbate's atoms vibrate harmonically on a rigid slab, with imaginary modes and those under 50 cm⁻¹ raised to that, which understates the entropy of what is loosely bound.", "°C": [200, 300, 400], "forward": {"rev-vdW-DF2_zero_point_change_to_the_top_eV": -0.16, "rev-vdW-DF2_prefactor_over_the_top_at_300_°C_per_s": "7.2e+13", "log10_rate_constant_per_s": {"rev-vdW-DF2": [-1.3, 1.4, 3.4], "r²SCAN+rVV10": [-3.0, 0.0, 2.2], "optB88-vdW": [-0.5, 2.1, 4.0], "RPBE": [1.8, 4.0, 5.5], "range": [4.8, 4.0, 3.3], "range_without_RPBE": [2.5, 2.1, 1.8]}}, "backward": {"rev-vdW-DF2_zero_point_change_to_the_top_eV": -0.05, "rev-vdW-DF2_prefactor_over_the_top_at_300_°C_per_s": "5.9e+12", "log10_rate_constant_per_s": {"rev-vdW-DF2": [1.5, 3.5, 4.9], "r²SCAN+rVV10": [0.6, 2.8, 4.3], "optB88-vdW": [0.9, 3.0, 4.5], "RPBE": [0.9, 3.0, 4.5], "range": [0.9, 0.7, 0.6], "range_without_RPBE": [0.9, 0.7, 0.6]}}}, "in_rev-vdW-DF2": {"apart": {"CCHCHCHCHC*": "C to 3 Ir (×2); C to 1 Ir (×4)", "CCHCHCHCC*": "C to 3 Ir (×2); C to 1 Ir", "H*": "H to 1 Ir"}, "along_the_path": {"before": {"eV_against_the_top_on_the_structures_mesh": -0.72, "parting_C2–H3_Å": 1.1, "bonded": "C to 3 Ir (×2); C to 1 Ir (×2)"}, "top": {"eV_against_the_top_on_the_structures_mesh": 0.0, "parting_C2–H3_Å": 1.41, "bonded": "C to 3 Ir (×2); C to 1 Ir; H to 1 Ir"}, "after": {"eV_against_the_top_on_the_structures_mesh": -0.68, "parting_C2–H3_Å": 3.59, "bonded": "C to 3 Ir (×2); C to 1 Ir; H to 2 Ir"}}, "at_the_top": {"bonds_to_the_slab_Å": {"C1–Ir(s)": [1.98, 2.02, 2.19], "C2–Ir(s)": [2.14], "H3–Ir(s)": [1.69], "C10–Ir(s)": [2.02, 2.04, 2.05]}, "own_bonds_Å": {"C1–C2": 1.4, "C2–C4": 1.37, "C4–C6": 1.42, "C6–C8": 1.38, "C8–C10": 1.44}, "bader_charge_e": -0.6, "bader_charges_e": {"C1": -0.34, "C2": -0.17, "C4": 0.04, "C6": 0.01, "C8": 0.0, "C10": -0.38}, "work_function_eV": {"clean": 5.75, "with_it": 4.78}, "d_band_centre_of_the_bonded_atoms_when_clean_eV": -2.13, "largest_move_of_a_slab_atom_Å": 0.21, "wavenumbers_cm-1": "535i 103 182 205 302 362 376 402 426 462 491 510 592 637 702 788 819 916 949 1074 1163 1217 1321 1389 1460 1568 1825 3031 3036 3062", "structure_Å": "C1 0.00 0.00 1.37; C2 -1.14 0.21 2.15; H3 -1.81 1.40 1.79; C4 -1.75 -0.25 3.29; H5 -1.06 -0.61 4.07; C6 -3.14 -0.27 3.59; H7 -3.40 -0.26 4.65; C8 -4.21 -0.42 2.72; H9 -5.21 -0.40 3.17; C10 -4.20 -0.69 1.31; Ir(s) -0.10 -1.55 0.07; Ir(s) -1.59 0.93 0.18; Ir(s) 1.26 0.88 0.12; Ir(s) -5.62 -1.51 0.10; Ir(s) -2.86 -1.54 0.06; Ir(s) -4.28 0.93 0.06"}}, "run_times": ["a search for a fragment's poses with the learned potential PET-MAD (106 atoms): 338 s on 16 vCPUs (AMD EPYC).", "a search for a step's saddles with the learned potential PET-MAD (106 atoms): 600 s on 16 vCPUs (AMD EPYC).", "rev-vdW-DF2 search for a saddle and its ends in our DFT code, with the learned potential PET-MAD choosing the steps, 2 runs (106 atoms): 759 to 1,180 s each on 16 vCPUs (AMD EPYC).", "rev-vdW-DF2 relaxation of a slab in our DFT code (96 atoms): 58 s on 16 vCPUs (AMD EPYC).", "rev-vdW-DF2 single point on a slab in our DFT code, with a search for lower electronic states, 3 runs (96 to 106 atoms): 37 to 456 s each on 16 vCPUs (AMD EPYC).", "r²SCAN+rVV10 single point on a slab in our DFT code, with a search for lower electronic states, 2 runs (96 to 106 atoms): 276 to 296 s each on 16 vCPUs (AMD EPYC).", "optB88-vdW single point on a slab in our DFT code, with a search for lower electronic states, 2 runs (96 to 106 atoms): 70 to 92 s each on 16 vCPUs (AMD EPYC).", "RPBE single point on a slab in our DFT code, with a search for lower electronic states, 2 runs (96 to 106 atoms): 52 to 85 s each on 16 vCPUs (AMD EPYC).", "searches for saddles and their ends with a learned potential, and not DFT (106 atoms): 26 s on one shared H100.", "rev-vdW-DF2 force constants of an adsorbate by finite differences in our DFT code, 2 runs (106 atoms): 703 to 724 s each on 16 vCPUs (AMD EPYC)."]}